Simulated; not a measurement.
{"formula": "AgCuCdSiS4", "space_group": "I-4", "property": "Pockels effect", "method": {"name": "r²SCAN perturbation theory for χ⁽²⁾, the Raman tensors, the Born charges and the vibrations at Γ, in a clamped cell at 0 K and at low optical frequency", "program": "The DFT code, with our own scripts for combining those by Veithen, Gonze and Ghosez's formula", "known_error": "In our tests on three crystals whose gaps in r²SCAN are under 1.5 eV, CdSe's r was 0.9 times the measured one, GaAs's 1.4 times, and CuCl's had the wrong sign."}, "notes": ["r is in Voigt's notation, with x, y and z along a, b and c. Symmetry gives the entries that aren't listed, and all change sign in the inverted crystal.", "Each largest value is over all polarisations of the light and directions of the field. The field's sense, which isn't given, is the one that makes r positive, and its parts' signs follow that.", "A field E changes the refractive index n by −n³rE/2.", "Copper's filled 3d levels lie too high in r²SCAN, which often makes the gap far too narrow, so the electrons' response may be several times too large.", "The remaining notes are on the crystal's structure and ground state.", "r²SCAN puts Cu's and Ag's filled d levels too high, so such a compound's gap is typically 0.6 to 1.1 eV too narrow, and can close."], "values": {"largest_r_pm_per_V": 1.85, "largest_n3r_pm_per_V": 30.3, "largest_n3r_over_the_permittivity_along_the_field_pm_per_V": 3.24, "of_the_largest_r": {"light_polarised": "at θ = 53° from z and φ = 31° from x", "field": "at θ = 58° from z and φ = 41° from x", "electrons_part_pm_per_V": 0.8, "ions_part_pm_per_V": 1.05, "clamped_permittivity_along_the_field": 9.53, "vibrations_that_give_most": [{"frequency_cm-1": 279, "part_pm_per_V": 0.57, "kinetic_energy": "81% on S and 10% on Si"}, {"frequency_cm-1": 172, "part_pm_per_V": 0.51, "kinetic_energy": "44% on S, 18% on Cd, 16% on Cu and 15% on Si"}, {"frequency_cm-1": 160, "part_pm_per_V": 0.2, "kinetic_energy": "41% on S, 36% on Cu, 13% on Si and 11% on Ag"}]}, "of_the_largest_n3r_over_the_permittivity": {"light_polarised": "at θ = 59° from z and φ = 32° from x", "field": "at θ = 43° from z and φ = 41° from x", "refractive_index": 2.541, "r_pm_per_V": 1.81, "electrons_part_pm_per_V": 0.8, "ions_part_pm_per_V": 1.01, "clamped_permittivity_along_the_field": 9.18, "vibrations_that_give_most": [{"frequency_cm-1": 279, "part_pm_per_V": 0.43, "kinetic_energy": "81% on S and 10% on Si"}, {"frequency_cm-1": 172, "part_pm_per_V": 0.38, "kinetic_energy": "44% on S, 18% on Cd, 16% on Cu and 15% on Si"}]}, "r_pm_per_V": {"r41": -1.55, "r63": -1.36, "r13": -0.72, "r51": -0.5}, "electrons_parts_pm_per_V": {"r41": -0.47, "r63": -0.47, "r13": -0.71, "r51": -0.72}, "ions_parts_pm_per_V": {"r41": -1.08, "r63": -0.89, "r13": -0.01, "r51": 0.22}, "refractive_indices_for_light_polarised": {"across c": 2.544, "along c": 2.536}}, "structure": {"cell": {"a": 5.555, "c": 10.663}, "sites": [["Ag", "2a", 0, 0, 0], ["Cu", "2b", 0, 0, 0.5], ["Cd", "2c", 0, 0.5, 0.25], ["Si", "2d", 0, 0.5, 0.75], ["S", "8g", 0.1992, 0.2644, 0.6291]], "relaxed_in": "r²SCAN", "starting_structure": "a calculated one from the Open Quantum Materials Database"}, "ground_state": {"method": "r²SCAN", "program": "dft", "energy_above_hull_meV_per_atom": 11, "magnetic_order": "none"}, "notes_on_the_results": {"notes": ["The electrons' response keeps r²SCAN's own gap, which is about 1.3 eV on its k-mesh, though a mesh can miss the band edges. The cell is clamped, as above its acoustic resonances, so the part that a piezoelectric strain adds is left out.", "The product n³r is largest for about the same light and field as r."]}, "run_times": {"this_property": ["r²SCAN DFPT Raman tensors and χ⁽²⁾ with their ground state (8 atoms, 4×4×4 k-mesh, 8×8×8 k-mesh for the density and further k-points of its own for the field's response): 3.5 min on 16 vCPUs (AMD EPYC).", "r²SCAN DFPT Γ-point phonons, permittivity and Born charges with their ground state (8 atoms, 128 k-points, further k-points of its own for the field's response): 43 s on 16 vCPUs (AMD EPYC).", "Together these used 67 vCPU-minutes."]}}